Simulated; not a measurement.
{"title": "SbCl₃(g) → SbCl₂* + Cl*, at whichever two nearby dimer atoms give the lowest path (bare Ge and bare Ge) on Ge(001)-2×1", "sort": "dissociative adsorption", "process": "epitaxy on Ge from the vapour, or its doping, pretreatment or contamination", "equation": "SbCl₃(g) → SbCl₂* + Cl*", "surface": "Ge(001)-2×1: rows of dimers, eight to a cell. It is clean. The site is whichever two nearby dimer atoms give the lowest path (Ge and Ge), which are bare. In the equation, * marks a group on the surface.", "molecules": ["antimony trichloride"], "series": [{"series": "dissociative adsorption, as the reaction changes (crystal: Ge; face: (001)-2×1; cover of the other sites: none; at whichever two nearby dimer atoms give the lowest path (bare Ge and bare Ge))", "what_changes": "the reaction", "here": "SbCl₃(g) → SbCl₂* + Cl*"}, {"series": "dissociative adsorption, as the crystal changes (reaction: SbCl₃(g) → SbCl₂* + Cl*; face: (001)-2×1; cover of the other sites: none; site: whichever two nearby dimer atoms give the lowest path)", "what_changes": "the crystal", "here": "Ge, at whichever two nearby dimer atoms give the lowest path (bare Ge and bare Ge)"}], "method": {"slab": "The slab has 7 atomic layers, and was built at the bulk's r²SCAN+rVV10 lattice constants. Its lowest two layers are held, as is the underside's ending of H. The top's reconstruction and cover were chosen, and weren't tested against others. For this record DFT relaxed all but the 64 held atoms of the slab's 144 (Ge₁₁₂H₃₂), in a periodic cell of 16.00 by 16.00 Å at 90° (2.56 nm²) that is 27.5 Å high.", "dft": "Plane-wave PAW DFT in our DFT code, with a cutoff of 510 eV (around which the plane waves fade out), the single k-point (0.25, 0.25), Gaussian smearing of 0.02 eV and a dipole correction. Each gas is one molecule in a box, at the same cutoff. Structures were converged on r²SCAN+rVV10's own forces, to 0.03 eV/Å unless a doubt says otherwise, by our optimiser, in which a learned potential only chooses the next point. Each energy is then a single point with a search for lower electronic states, magnetic ones included. The values in HSE06-D3(BJ), rev-vdW-DF2 and RPBE are such single points on r²SCAN+rVV10's structures, and not those methods' own minima or saddles. RPBE has no dispersion term, so can put a state that dispersion binds, as it does a large adsorbed molecule, far too high.", "search": "Paths were searched with the potential PET-MAD (PET-MAD-S 1.6, learned from r²SCAN without spin), with D3(BJ) added. From 10 choices of reacting atoms it relaxed 112 poses with the bonds half made, tried to climb from 22 of them to saddles, and drove the bonds from 10 other starts, and found 9 paths, repeats included. The choices were of these sorts: the two halves go to the two atoms of one dimer; the two halves go to neighbouring atoms of two dimers in one row; the two halves go to facing atoms of two dimer rows; the two halves go to opposite ends of two neighbouring dimers. 3 of the lowest paths were then tried in DFT. The record gives one that runs downhill from the gas if there is one, and otherwise the lowest, preferring those without side reactions. A lower path, or another reaction altogether, may exist. Any barrier between the gas and the path's start wasn't searched for in DFT.", "warnings": "The optimiser's points go through the program's interface for dynamics, which can warn of a trajectory's energy whenever the search jumps to an unrelated structure. A real change of electronic state at a given structure shows against its single point, and is then listed as a doubt."}, "known_errors": ["This sort of step missed our check against measurements. Against 3 measured activation energies of hydrides' and HCl's sticking on Si(001) and Ge(001), with zero-point terms added and the lowest of our mechanisms for each, r²SCAN+rVV10 was off by 0.33 eV on average (98% of their mean size), and too low in each. On the same structures the error was 0.26 eV (77%) in HSE06-D3(BJ), 0.21 eV (62%) in rev-vdW-DF2, 0.19 eV (57%) in RPBE. An apparent activation energy of sticking is only a rough measure of the saddle's energy from the gas.", "In 94 random steps of this kind, a second search with two to four times the tries found a path more than 0.1 eV lower, or one with no barrier, in 6, where barriers averaged 1.0 eV. Six slower ones hadn't ended, and neither search can find a mechanism that wasn't among its routes.", "On our structures, mostly of non-metals, VASP's single points repeated 133 of r²SCAN+rVV10's barriers to 0.008 eV on average (1% of their mean size), and 159 reaction energies to 0.012 eV (1%). A finer k-mesh moved such values by under 0.01 eV on average (under 1%), and by 0.17 eV at most.", "Energies are electronic ones, extrapolated to no smearing, with no zero-point, thermal or entropy terms and no spin–orbit coupling. They hold for this slab and coverage, and the slab's size wasn't varied for this case."], "doubts": ["Some of these results are doubtful; see the notes after them."], "reacting_bonds": {"site_and_mechanism": "the two halves go to opposite ends of two neighbouring dimers", "bonds_to_form": ["Sb145–Ge11", "Cl146–Ge16"], "bonds_to_break": ["Sb145–Cl146"]}, "outcome": "No saddle was found, and the barrier is unknown. The atoms were dragged into the product's bonding, and fell out of it when they were let go.", "values": [{"quantity": "barrier", "definition": "No saddle was found, in r²SCAN+rVV10. The other methods didn't test that.", "eV": null}, {"quantity": "reaction energy to the lowest product found", "definition": "The same equation's energy, to the lowest product of a separate search over sites and conformers, which a learned potential proposed and DFT relaxed. No path to that product was calculated. This case's series take this value. Its route or site, before it relaxed: the two halves go to the two atoms of one dimer. In it Ge11 is bonded to Cl146, Ge23, Ge27 and Ge12; Ge12 is bonded to Ge24, Ge28, Ge11 and Sb145; Sb145 is bonded to Cl148, Cl147 and Ge12; Cl146 is bonded to Ge11.", "eV": {"r²SCAN+rVV10": -2.37, "HSE06-D3(BJ)": -2.61, "rev-vdW-DF2": -2.05, "RPBE": -1.13}, "agreement": "The slab's 3 methods with dispersion agree on the sign, and span 0.56 eV, or 24% of r²SCAN+rVV10's value. RPBE, without dispersion, has the same sign as r²SCAN+rVV10."}], "states": {"about": "All of these are r²SCAN+rVV10's, unless a key names another method. An atom's number is its place in the cell, and a bonded neighbour is any atom within about 1.3 times the sum of the covalent radii, which at a saddle can be a mere contact. Energies count from the surface before the step, with any arriving gas far away. Bader's charges are left out where their basins were doubtful, and on a slab with covalent bonds between like atoms, where their signs can mislead. Löwdin's are on another scale, and are too positive by the electrons that their orbitals miss, as their mean shows. A slab's gap and edges are those of the whole thin slab at its k-points, surface states and underside included, so they aren't the material's own. Those points omit Γ, so they can overstate even the slab's gap, and serve only to compare states. Where a molecule has no bound empty level, its LUMO is a state of its box. The dipole is the whole cell's, and is positive where its positive end is on top.", "in_order": [{"state": "the surface before the step", "is": "a minimum", "bonded_neighbours_Å": {"Ge11": "Ge27 2.44, Ge23 2.44, Ge12 2.53", "Ge16": "Ge32 2.44, Ge28 2.44, Ge15 2.53"}, "loewdin_charges_e": {"Ge11": 0.2, "Ge16": 0.2, "mean of all atoms": 0.03}, "gap_eV": {"r²SCAN+rVV10": 0.72, "HSE06-D3(BJ)": 1.07}, "band_edges_from_the_vacuum_eV": {"r²SCAN+rVV10": {"highest_filled": -5.14, "lowest_empty": -4.41}, "HSE06-D3(BJ)": {"highest_filled": -5.23, "lowest_empty": -4.15}}, "dipole_e_Å": -0.1}, {"state": "the arriving gas", "is": "a molecule of SbCl₃", "lengths_Å": {"Sb145–Cl146": 2.34}, "bonded_neighbours_Å": {"Sb145": "Cl147 2.34, Cl146 2.34, Cl148 2.34", "Cl146": "Sb145 2.34"}, "loewdin_charges_e": {"Sb145": 1.09, "Cl146": -0.29, "mean of all atoms": 0.05}, "homo_lumo_gap_eV": {"r²SCAN+rVV10": 5.18, "HSE06-D3(BJ)": 5.82}}, {"state": "the path's start", "is": "a minimum", "energy_eV": -2.37, "lengths_Å": {"Sb145–Ge11": 5.46, "Cl146–Ge16": 2.23, "Sb145–Cl146": 3.69}, "bonded_neighbours_Å": {"Ge11": "Ge23 2.44, Ge27 2.45, Ge12 2.52", "Ge16": "Cl146 2.23, Ge32 2.46, Ge28 2.47, Ge15 2.49", "Sb145": "Cl148 2.38, Cl147 2.45, Ge15 2.66", "Cl146": "Ge16 2.23"}, "loewdin_charges_e": {"Ge11": 0.2, "Ge16": 0.28, "Sb145": 0.8, "Cl146": -0.29, "mean of all atoms": 0.03}, "gap_eV": {"r²SCAN+rVV10": 0.78, "HSE06-D3(BJ)": 1.14}, "dipole_e_Å": -0.11, "other_bonds_since_the_reactants": "Ge3–Cl147 and Ge15–Sb145 formed"}, {"state": "the path's end", "is": "no minimum, but the point to which the atoms were dragged", "energy_eV": -1.96, "lengths_Å": {"Sb145–Ge11": 3.26, "Cl146–Ge16": 2.2, "Sb145–Cl146": 3.93}, "other_bonds_since_the_reactants": "Ge15–Sb145 formed"}]}, "structures": {"about": "Positions in Å of the reacting groups and the atoms that hold them, with the vacuum along +z. The slab is periodic in its plane, so two bonded atoms may be printed a cell apart. The minima and saddles are r²SCAN+rVV10's.", "the path's start": "Ge3 8.99 15.98 15.08; Ge11 9.04 7.94 14.97; Ge12 11.43 8.00 15.77; Ge15 8.81 12.07 15.18; Ge16 11.30 12.03 15.18; Ge23 8.09 5.85 14.14; Ge27 8.06 10.00 14.08; Ge28 11.90 9.87 14.14; Ge32 11.92 14.16 14.10; Sb145 8.02 12.57 17.67; Cl146 11.67 12.09 17.37; Cl147 8.11 15.01 17.46; Cl148 5.72 12.36 17.10"}, "notes_on_the_results": {"doubts": ["The path's start is a minimum at -2.37 eV in r²SCAN+rVV10, in which Sb145–Cl146 parted already. No saddle was located for that, and the path covers only the way on from there.", "Another proposed path, which might be lower, came to nothing in DFT. It reacted in another way first.", "One of the potential's lowest adsorbed complexes reacted as DFT relaxed it, by this step or another, so there may be a way with no barrier, or a deeper well before the saddle."]}, "run_times": ["relaxations with the learned potential PET-MAD and D3(BJ) (144 atoms): 27 s on 8 vCPUs (AMD EPYC).", "r²SCAN+rVV10 relaxation in our DFT code, with the learned potential PET-MAD choosing the steps, 8 runs (144 to 148 atoms): 70 to 1,180 s each on 16 vCPUs (AMD EPYC, Intel Xeon).", "r²SCAN+rVV10 single point in our DFT code, with a search for lower electronic states, 10 runs (144 to 148 atoms): 153 to 900 s each on 16 vCPUs (AMD EPYC, Intel Xeon, Intel Xeon 6975P-C).", "search for the step's paths with the learned potential PET-MAD and D3(BJ) (148 atoms): 4,807 s on 16 vCPUs (AMD EPYC).", "r²SCAN+rVV10 relaxation of a molecule in our DFT code, with the learned potential PET-MAD choosing the steps (4 atoms): 27 s on 8 vCPUs (Intel Xeon).", "r²SCAN+rVV10 single point of a molecule in our DFT code, with a search for lower electronic states (4 atoms): 29 s on 8 vCPUs (AMD EPYC).", "r²SCAN+rVV10 search for saddles and their ends in our DFT code, with the learned potential PET-MAD choosing the steps (148 atoms): 33,606 s on 16 vCPUs (Intel Xeon).", "rev-vdW-DF2 single point of a molecule in our DFT code, with a search for lower electronic states (4 atoms): 31 s on 8 vCPUs (Intel Xeon).", "RPBE single point of a molecule in our DFT code, with a search for lower electronic states (4 atoms): 16 s on 8 vCPUs (Intel Xeon).", "HSE06-D3(BJ) single point of a molecule in our DFT code, with a search for lower electronic states (4 atoms): 40 s on 8 vCPUs (Intel Xeon).", "rev-vdW-DF2 single point in our DFT code, with a search for lower electronic states, 3 runs (144 to 148 atoms): 159 to 529 s each on 16 vCPUs (AMD EPYC, Intel Xeon).", "RPBE single point in our DFT code, with a search for lower electronic states, 3 runs (144 to 148 atoms): 130 to 468 s each on 16 vCPUs (AMD EPYC, Intel Xeon).", "HSE06-D3(BJ) single point in our DFT code, with a search for lower electronic states (144 atoms): 44 s on one H200.", "HSE06-D3(BJ) single point in our DFT code, with a search for lower electronic states, 2 runs (148 atoms): 39 to 40 s each on one H100.", "r²SCAN+rVV10 force constants by finite differences in our DFT code (4 atoms): 115 s on 8 vCPUs (Intel Xeon).", "r²SCAN+rVV10 force constants by finite differences in our DFT code, 2 runs (144 to 148 atoms): 2,013 to 2,015 s each on 16 vCPUs (AMD EPYC, Intel Xeon).", "search for the lowest product with the learned potential PET-MAD and D3(BJ) (148 atoms): 593 s on 16 vCPUs (AMD EPYC)."]}